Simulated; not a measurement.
{"formula": "GaP", "space_group": "F-43m", "property": "relaxed structure and ground state", "method": {"name": "r²SCANh", "program": "dft", "in_general": "The crystal is relaxed with density functional theory in a plane-wave PAW code, using r²SCANh, a hybrid of r²SCAN with a tenth of exact exchange, with spin. DFT starts from a learned potential's guess (PET-MAD or PET-OMat) where that lies near the starting structure, and from the starting structure too where the guess goes far. A few collinear magnetic orders are tried wherever a moment survives, and the relaxation keeps the starting symmetry unless such an order lowers it. All this is at 0 K, for perfectly ordered crystals, without zero-point energy, spin–orbit coupling, a Hubbard U or long-range dispersion forces. Here r²SCAN relaxes each crystal first and searches its magnetic orders. r²SCANh then relaxes it again on a coarser k-mesh, and its energy is corrected to the usual mesh by the change that r²SCAN shows between the two. That leaves an error of about 2 meV per atom in an insulator, and up to 20 in a metal. Where both functionals give a crystal no moments and a gap of over 0.15 eV, and r²SCAN shows that the coarser mesh displaces its structure, that is corrected in the same way."}, "structure": {"cell": {"a": 5.448}, "sites": [["Ga", "4a", 0, 0, 0], ["P", "4c", 0.25, 0.25, 0.25]], "relaxed_in": "r²SCANh", "starting_structure": "a measured one from the Crystallography Open Database", "before_relaxation": {"space_group": "F-43m", "cell": {"a": 5.45}, "sites": [["Ga", "4a", 0, 0, 0], ["P", "4c", 0.25, 0.25, 0.25]]}}, "values": {"volume_Å3_per_atom": 20.21, "density_g_per_cm3": 4.14, "formation_energy_eV_per_atom": -0.55, "band_gap_eV": 2.32, "least_direct_gap_eV": 2.92, "magnetic_order": "none"}, "measured": ["Measured at an unlisted temperature: a = 5.450 Å (Wyckoff, Crystal Structures, volume 1, 1963; COD 9008846). The relaxed volume is 0.1% smaller."], "notes_on_the_results": {"notes": ["Relaxed GaP: space group F-43m, 2 atoms in the primitive cell, 20.21 Å³ per atom, 4.14 g/cm³", "Neighbours: Ga has 4 P at 2.36 Å [GaP₄ tetrahedron]. P has 4 Ga at 2.36 Å. The shortest Ga–Ga distance is 3.85 Å.", "Formation energy: −0.550 eV per atom, from α-Ga (space group Cmce) and black P (space group Cmce; measured enthalpies start from red P or else from white P, which lies higher).", "Magnetism: no moments.", "r²SCAN had relaxed the crystal to 20.25 Å³ per atom.", "Band gap (r²SCANh): 2.32 eV, indirect, from Γ to a point near k = (0.85, 0, 0). The least direct gap is 2.92 eV, at Γ. On this structure r²SCAN's gap is 1.84 eV, and its least direct gap is 2.38 eV. Here k is in the reciprocal axes of the conventional cell."]}, "run_times": {"this_calculation": ["r²SCAN single point, 4 runs (2 atoms): from 1 s (5×5×5 k-mesh) to 2 s (1,024 k-points) on 4 vCPUs (Intel Xeon), summing to 7 s.", "r²SCAN relaxation (2 atoms, 6×6×6 k-mesh, 3 steps): 3 s on 4 vCPUs (Intel Xeon).", "r²SCANh relaxation (2 atoms, 5×5×5 k-mesh, 3 steps): 68 s on 16 vCPUs (Intel Xeon).", "r²SCAN single point with band energies, 3 runs (2 atoms, 6×6×6 k-mesh): from 1 s (bands at 13 k-points) to 2 s (bands at 69 k-points) on 4 vCPUs (Intel Xeon), summing to 4 s.", "r²SCANh single point with band energies (2 atoms, 6×6×6 k-mesh, bands at 2 k-points): 22 s on 16 vCPUs (Intel Xeon).", "Together these used 25 vCPU-minutes."]}}